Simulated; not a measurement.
{"formula": "Sc8P3Te4Se", "space_group": "R-3m", "property": "plasma frequency and Fermi velocity", "method": {"name": "r²SCAN", "program": "The DFT code and BoltzTraP2 26.3.1", "known_error": "In our tests on 28 metals, its plasma frequencies missed the measured ones by 13% in the median and were mostly too high, most of all in the magnets Fe and FeSn, at 1.7 and 2.6 times the measured."}, "notes": ["BoltzTraP2 interpolated the bands from 3281 irreducible k-points. The sums over the Fermi surface are at 300 K, without spin–orbit coupling. The plasma frequency is Drude's, unscreened. All electrons are taken to have one mean free path λ, which isn't calculated. Correlations that make electrons heavier are left out."], "structure": {"cell": {"a": 7.846, "c": 19.949}, "sites": [["Sc", "6c", 0, 0, 0.2351], ["Sc", "18h", 0.1598, 0.8402, 0.0975], ["P", "9d", 0.5, 0, 0.5], ["Te", "3a", 0, 0, 0], ["Te", "9e", 0.5, 0, 0], ["Se", "3b", 0, 0, 0.5]], "relaxed_in": "r²SCAN", "starting_structure": "a calculated one from the Alexandria database"}, "values": {"plasma_frequency_eV": 2.93, "rms_fermi_velocity_1e5_m_per_s": 4.02, "resistivity_times_mean_free_path_1e-16_ohm_m2": 24.8, "lowest_plasma_frequency_eV": 1.77, "highest_plasma_frequency_eV": 3.37, "resistivity_times_mean_free_path_along_best_axis_1e-16_ohm_m2": 19.1, "resistivity_times_mean_free_path_along_worst_axis_1e-16_ohm_m2": 60.5}, "ground_state": {"method": "r²SCAN", "program": "dft", "energy_above_hull_meV_per_atom": 27, "magnetic_order": "none"}, "notes_on_the_results": {"notes": ["The plasma frequency is 3.37 eV in the ab plane and 1.77 along c, with a root mean square of 2.93. On their own k-mesh, these sums have 0.45 states per eV and atom at the Fermi level.", "The resistivity times λ is 19.1 × 10⁻¹⁶ Ω m² in the ab plane and 60.5 along c, with a harmonic mean of 24.8."]}, "run_times": {"this_property": ["r²SCAN single point with band energies, 13 runs (16 atoms, 5×5×5 k-mesh): from 8 s (bands at 32 k-points) to 70 s (bands at 1,156 k-points) on 16 vCPUs, summing to 7.8 min.", "BoltzTraP2, band interpolation and Boltzmann transport, 5 runs (16 atoms, 6 bands): from 2 s (80 irreducible k-points) to 9 s (1,156 irreducible k-points) on 4 vCPUs (Intel Xeon), summing to 20 s.", "BoltzTraP2, band interpolation and Boltzmann transport (16 atoms, 6 bands, 3,281 irreducible k-points): 42 s on 32 vCPUs (Intel Xeon).", "Together these used 2.5 vCPU-hours."]}}